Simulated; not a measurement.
{"formula": "LaNi12B6", "space_group": "Cmc2_1", "property": "relaxed structure and ground state", "method": {"name": "LAK", "program": "VASP 6.6.1", "in_general": "The crystal is relaxed with density functional theory in VASP, a plane-wave PAW code, using LAK, a meta-GGA functional, with spin. DFT starts from a learned potential's guess (PET-MAD or PET-OMat) where that lies near the starting structure, and from the starting structure too where the guess goes far. A few collinear magnetic orders are tried wherever a moment survives, and the relaxation keeps the starting symmetry unless such an order lowers it. All this is at 0 K, for perfectly ordered crystals, without zero-point energy, spin–orbit coupling, a Hubbard U or long-range dispersion forces. VASP gives the energies, forces and stresses, and our own optimiser moves the atoms and the cell, with the stress corrected for the finite cutoff."}, "values": {"volume_Å3_per_atom": 10.59, "density_g_per_cm3": 7.5, "formation_energy_eV_per_atom": -0.289, "band_gap_eV": 0.0, "magnetic_order": "none"}, "structure": {"cell": {"a": 9.662, "b": 7.466, "c": 11.153}, "sites": [["La", "4a", 0, 0.1663, -0.0013], ["Ni", "4a", 0, 0.227, 0.3993], ["Ni", "4a", 0, 0.4282, 0.585], ["Ni", "8b", 0.1334, 0.0149, 0.2413], ["Ni", "8b", 0.1332, 0.3279, 0.7641], ["Ni", "8b", 0.1328, 0.3441, 0.2253], ["Ni", "8b", 0.1827, 0.1898, 0.5621], ["Ni", "8b", 0.1907, 0.466, 0.4327], ["B", "4a", 0, 0.1644, 0.668], ["B", "4a", 0, 0.4868, 0.3372], ["B", "8b", 0.2047, 0.191, 0.3775], ["B", "8b", 0.2125, 0.4646, 0.613]], "relaxed_in": "LAK", "starting_structure": "a measured one from the Crystallography Open Database", "before_relaxation": {"space_group": "Cmc2_1", "cell": {"a": 9.598, "b": 7.414, "c": 11.075}, "sites": [["La", "4a", 0, 0.1672, 0], ["Ni", "4a", 0, 0.2219, 0.3993], ["Ni", "4a", 0, 0.4324, 0.5837], ["Ni", "8b", 0.1322, 0.0126, 0.2455], ["Ni", "8b", 0.1316, 0.3267, 0.7647], ["Ni", "8b", 0.133, 0.3425, 0.225], ["Ni", "8b", 0.182, 0.1872, 0.5621], ["Ni", "8b", 0.1919, 0.4661, 0.4317], ["B", "4a", 0, 0.167, 0.667], ["B", "4a", 0, 0.486, 0.34], ["B", "8b", 0.205, 0.197, 0.376], ["B", "8b", 0.216, 0.457, 0.614]]}}, "measured": ["Measured at an unlisted temperature: a = 9.598 Å, b = 7.414 Å and c = 11.075 Å (Izvestiya Akademii Nauk SSSR, Neorganicheskie Materialy 26, 2220, 1990; COD 1511616). The relaxed volume is 2.1% larger. In the measured cell, the relaxed fractional coordinates put every atom within 0.07 Å of its measured place."], "notes_on_the_results": {"notes": ["Relaxed LaNi₁₂B₆: space group Cmc2_1, 38 atoms in the primitive cell, 10.59 Å³ per atom, 7.50 g/cm³", "Neighbours: La has 6 B at 3.11 to 3.33 Å and 18 Ni at 3.13 to 3.42 Å [5 more B at 3.59 to 3.69 Å]. Ni1 has 3 B (2 at 2.01 and 1 at 2.06 Å), 9 Ni at 2.49 to 2.70 Å and 1 La at 3.14 Å. Ni2 and Ni5 have 3 B at 2.05 to 2.18 Å, 9 Ni at 2.46 to 2.64 Å and 1 La at 3.13 to 3.18 Å [more B from 2.80 Å]. Ni3 has 3 B (1 at 2.03, 1 at 2.07 and 1 at 2.12 Å), 8 Ni at 2.46 to 2.75 Å and 2 La at 3.20 and 3.42 Å. Ni4 has 4 B at 2.02 to 2.11 Å, 8 Ni at 2.49 to 2.64 Å and 1 La at 3.16 Å. Ni6 and Ni7 have 4 B at 2.02 to 2.15 Å, 7 Ni at 2.49 to 2.75 Å and 2 La at 3.23 to 3.39 Å [more Ni from 3.35 Å]. B1, B2, B3 and B4 have 7 Ni at 2.01 to 2.18 Å and 1 La at 3.11 to 3.33 Å.", "Formation energy: −0.289 eV per atom, from double hcp La (space group P6_3/mmc, antiferromagnetic in LAK, unlike the real metal), ferromagnetic fcc Ni (space group Fm-3m) and α-rhombohedral B (space group R-3m).", "Magnetism: no moments. No lower state came from starting with parallel spins.", "Band gap (LAK): none, so it is a metal. The density of states at the Fermi level, averaged over about 0.1 eV, is 0.44 per eV per atom."]}, "run_times": {"this_calculation": ["The learned potential PET-OMat, first guess at the structure, which DFT may not use (38 atoms): 15 s on 4 vCPUs (AMD EPYC).", "VASP, LAK single point, 4 runs (38 atoms): from 71 min (16 k-points, spin-polarised, light settings) to 4.1 h (72 k-points, light settings) on 16 vCPUs, summing to 8.4 h.", "The learned potential PET-OMat, finite-difference Hessian to precondition DFT's relaxation (38 atoms): 12 s on 4 vCPUs (AMD EPYC).", "VASP, LAK relaxation (38 atoms, 48 k-points, 19 steps): 5.9 h on 16 vCPUs (Intel Xeon).", "VASP, LAK single point with band energies (38 atoms, 144 k-points, bands at 70 k-points): 84 min on 32 vCPUs (AMD EPYC).", "Together these used 274 vCPU-hours."]}}